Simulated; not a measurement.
{"formula": "MgAl2S4", "space_group": "Pnma", "property": "self-trapping of a carrier as a small polaron", "of": {"carrier": "electron"}, "method": {"name": "r²SCAN supercell at one k-point, searched from several distortions in PBEsol, with the carrier's self-interaction avoided by taking its energy from an orbital of the distorted, neutral cell and its forces from a run with a twentieth of it", "program": "VASP 6.6.1, with our DFT code for the permittivities", "known_error": "In 34 cases in oxides and halides, of which only three were free holes, it agreed with measurement on whether a carrier traps itself."}, "notes": ["A starting distortion around a single atom was calculated for Al, and for no other element.", "Only a few of the crystal's bonds and sites were distorted, so a trap elsewhere isn't ruled out.", "The remaining notes are on the crystal's structure and ground state.", "The gap in r²SCAN is typically 20 to 30% too narrow, by our tests."], "caution": "The crystal's structure or ground state is in some doubt; see the notes after the results.", "values": {"trapping_energy_eV": 0.0}, "structure": {"cell": {"a": 12.549, "b": 7.234, "c": 5.925}, "sites": [["Mg", "4c", 0.2347, 0.25, 0.4979], ["Al", "4a", 0, 0, 0], ["Al", "4c", 0.4149, 0.25, 0.91], ["S", "4c", 0.0739, 0.25, 0.7711], ["S", "4c", 0.4158, 0.25, 0.2868], ["S", "8d", 0.158, 0.5048, 0.2396]], "relaxed_in": "r²SCAN", "starting_structure": "a measured one from the Crystallography Open Database"}, "ground_state": {"method": "r²SCAN", "program": "our DFT code", "energy_above_hull_meV_per_atom": 0, "magnetic_order": "none"}, "notes_on_the_results": {"notes": ["The supercell has 112 atoms, and its images lie 13.9 Å apart. In that cell, at one mean-value k-point, away from Γ, VASP relaxed three starting distortions with PBEsol, in which none bound the electron, and then the likeliest of them with r²SCAN. In r²SCAN, at that k-point, the undistorted cell's lowest empty orbital is 66% on Al and 30% on S, counting only what lies within spheres about the atoms, which would miss much of it if it is s-like.", "No self-trapped electron was found. From the likeliest starting structure it spread too far to count as localised in both functionals, even when the forces that it exerts on the atoms were artificially increased. So the trapping energy is given as 0. A large polaron, wider than the cell, isn't ruled out.", "The remaining notes are on the crystal's structure and ground state.", "Only estimates put some other structures of this formula higher, so one may still be lower. They rest on stored DFT results in ABINIT's r²SCAN, shifted by a fit to the scale of our DFT code's r²SCAN. Only the shift depends on structures that a learned potential relaxed."]}, "run_times": {"this_property": ["Our DFT code, r²SCAN single point (28 atoms, 16 k-points): 13 s on 4 vCPUs (AMD EPYC).", "Our DFT code, r²SCAN DFPT Γ-point phonons, permittivity and Born charges with their ground state (28 atoms, 16 k-points, further k-points of its own for the field's response): 67 s on 16 vCPUs (AMD EPYC).", "pydefect, finite-size charge corrections, 2 runs: 4 to 5 s each on 4 vCPUs (AMD EPYC)."]}}